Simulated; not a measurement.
{"property": "adsorption energy", "adsorbate": "SiF4", "adsorbate_name": "silicon tetrafluoride", "adsorbate_formula": "F4Si", "surface": "Ir(111), with a quarter layer of O in fcc hollows (2×2)", "series": ["Adsorption of the compounds SiX4 on Ir(111), with a quarter layer of O in fcc hollows (2×2), changing the ligands", "Adsorption of the compounds MF4 on Ir(111), with a quarter layer of O in fcc hollows (2×2), changing the central atom M", "Adsorption of SiF4 on metals with adsorbed O, changing the metal, with its usual cover of O"], "definition": "The energy of the slab with one adsorbate, less those of the relaxed clean slab and the free adsorbate, so that a negative one means binding. It has no zero-point, thermal or spin–orbit term.", "method": "Plane-wave PAW DFT, with a dipole correction and Gaussian smearing of 0.2 eV, extrapolated to none. r²SCAN+rVV10 relaxed the slabs at a cutoff of 570 eV with a shifted 2×2 mesh, and their energies are single points with a shifted 3×3 mesh. rev-vdW-DF2 and vdW-DF2 each relaxed the lowest structure and its references again, with no search of its own (so a looser form may be lower in it) and with the slab scaled to its own lattice, at 510 eV (570 for vdW-DF2). The free adsorbate is in a box, at Γ with 0.01 eV of smearing. The DFT code's cutoffs are the middle of a smooth edge, and its single points have its search for lower electronic states. The slab's runs have no spin.", "slab": "The slab was cut from the bulk crystal, with 4 atomic layers. The lowest 2 are held at the bulk's places. Its cell has 64 Ir and 4 O, and one adsorbate on one side, which is 0.98 per nm².", "search": "The learned potential PET-MAD with D3 and another learned potential proposed poses from 208 starts and 48 further moves. DFT took a few steps in 10 trials, and went on to relax 5. The search was for the whole molecule, and didn't look for its reactions, whose products may lie much lower. Starts were put in contact, so a barrier may lie between the gas and a structure here.", "known_errors": "This sort of face wasn't checked against measurements. On others r²SCAN+rVV10 mostly bound small adsorbates too strongly, with mean errors of 23% for atoms, radicals and CO on bare metals, 31% for other molecules there and 41% on bare conducting compounds. Against the RPA on its own structures, on Cu, Ru, Mo and TiN, r²SCAN+rVV10 bound molecules more strongly by 0.42 eV on average (44%, in 38 cases), and atoms and radicals by 0.45 eV (12%, in 17). rev-vdW-DF2 did so by 21% and 13%. In 70 random cases, two searches that were at least as thorough as this one differed by over 0.05 eV in five (by up to 1.2 eV, or about 50%), and in a sixth only one of them found a minimum with the molecule whole. So a lower structure is missed in a few per cent or more. In 25 cases, 1.3 to 2 times the area moved the energy by 0.02 eV on average (1%), and 0.19 at most. On ten metallic faces two more held layers moved CO's and O's energies by 0.06 eV on average (2%), and by 0.13 at most. ", "adsorption_energy_eV": {"r²SCAN+rVV10": -0.38, "rev-vdW-DF2": -0.25, "vdW-DF2": -0.29}, "agreement": "The 3 functionals agree on the sign. They span 0.13 eV, or 34% of r²SCAN+rVV10's value.", "in_r²SCAN+rVV10": {"geometry": {"about": "A bond here is a distance within 0.4 Å of the sum of two covalent radii, or 0.3 Å with H.", "binding": "No atom of it is within bonding distance of the surface, and it has no ordinary hydrogen bond.", "pair_that_comes_nearest_to_a_bond_ang": {"adsorbate F to surface Ir": 2.88}, "height_of_its_lowest_F_over_the_outermost_O_ang": 1.59, "its_most_changed_bonds_free_and_adsorbed_ang": {"Si–F": [[1.559, 1.57], [1.559, 1.557], [1.559, 1.559], [1.559, 1.559]]}, "largest_move_in_the_slab_but_for_H_ang": {"O": 0.01}, "shortest_distance_to_its_periodic_images_ang": 8.34}, "parts_of_the_energy_eV": {"straining_the_slab": 0.0, "straining_the_adsorbate": 0.01, "joining_the_two_in_those_shapes": -0.39}, "rVV10's_term_within_the_whole_eV": -0.24, "bader_charges_e": {"net_on_the_adsorbate's_atoms": -0.02}, "dipole_of_the_free_adsorbate_debye": 0.0, "work_function_clean_and_covered_eV": [5.76, 5.69], "d_band_centre_of_the_clean_site_from_the_fermi_level_eV": {"Ir": -2.27}, "vibrations": {"about": "Harmonic and unscaled. The slab is fixed. Modes against the surface are rough, and those under 100 cm⁻¹ aren't listed.", "free_per_cm": [1028, 1026, 1025, 790, 381, 380, 380, 260, 259], "adsorbed_per_cm": [1029, 1020, 989, 782, 381, 375, 369, 261, 259], "change_of_zero_point_energy_on_adsorption_eV": 0.01}, "other_relaxed_structures": [{"binding": "It is split into F3Si (bonded to the surface's O) and F (bonded to the surface's Ir). Within the adsorbate 1 Si–F bond opened.", "energy_from_the_same_zero_eV": -0.04}], "structure": {"about": "In Å, from the slab's nearest atom, with z along the outward normal.", "cell_ang": [[10.844, 0.0, 0.0], [-5.422, 9.391, 0.0], [0.0, 0.0, 25.0]], "adsorbate": ["Si 1.15 0.99 3.91", "F 0.48 0.80 5.30", "F 0.33 0.16 2.86", "F 1.12 2.50 3.53", "F 2.61 0.45 3.97"], "nearest_atoms_of_the_slab": ["Ir 0.00 0.00 0.00", "O 2.70 1.56 1.27", "Ir 1.29 2.39 0.06", "O 0.00 -3.13 1.27", "Ir 2.71 -0.07 0.06", "O -2.71 1.56 1.27", "Ir 1.41 -2.31 0.07", "Ir -1.30 2.38 0.07", "Ir -1.42 -2.31 0.07", "Ir -2.71 -0.07 0.07"]}}, "as_the_other_functionals_relaxed_it": {"rev-vdW-DF2": {"lattice_longer_by_percent": 0.6, "distance_from_its_Si_to_O_ang": 3.09}, "vdW-DF2": {"lattice_longer_by_percent": 4.0, "distance_from_its_Si_to_O_ang": 3.01}}, "orbital_levels_from_the_vacuum_eV": {"about": "An empty level within 1.2 eV of the vacuum is left out.", "r²SCAN+rVV10": {"free_adsorbate": {"highest_filled": -11.15}}}, "runs_below": "They are those on the slab with its adsorbate, and any that ran out of memory. The references' had like inputs, and are left out with their warnings. The first steps were stopped after six on purpose, which the DFT code can call a failure.", "run_times": ["relaxations with a learned potential, and not DFT (73 atoms): 10 s on one shared H100.", "search for poses with the learned potential PET-MAD-S 1.6.0 and D3 (73 atoms): 1,227 s on 16 vCPUs (AMD EPYC).", "r²SCAN+rVV10 first steps from several poses in the DFT code, 3 runs (73 atoms): 627 to 1,515 s each on 8 vCPUs (AMD EPYC, Intel Xeon).", "r²SCAN+rVV10 relaxation, 5 runs (73 atoms): 78 to 637 s each on 8 vCPUs (AMD EPYC, Intel Xeon).", "r²SCAN+rVV10 forces at displaced structures, for vibrations, in the DFT code (73 atoms): 3,738 s on 8 vCPUs (Intel Xeon).", "r²SCAN+rVV10 single point, 3 runs (73 atoms): 376 to 528 s each on 8 vCPUs (AMD EPYC).", "rev-vdW-DF2 relaxation (73 atoms): 230 s on 8 vCPUs (AMD EPYC).", "rev-vdW-DF2 single point (73 atoms): 245 s on 8 vCPUs (Intel Xeon).", "vdW-DF2 relaxation (73 atoms): 636 s on 8 vCPUs (Intel Xeon).", "vdW-DF2 single point (73 atoms): 156 s on 8 vCPUs (AMD EPYC)."]}